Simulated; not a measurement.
{"material": "amorphous As₂₉Ge₂₈Te₂₃Se₂₀", "family": "selector and phase-change alloys", "design": {"base": "As", "second": "Se", "second_percent": 20, "third": "Te", "third_percent": 23, "fourth": "Ge", "fourth_percent": 28}, "nominal_atomic_percent": {"As": 29.0, "Ge": 28.0, "Se": 20.0, "Te": 23.0}, "method": "One cell of this glass, which learned potentials quenched from the melt and DFT then relaxed. One cell's values scatter about the glass's. The melts were cooled under a load, which was chosen to bring six trial glasses near their measured densities. So fast a quench leaves more disorder than a real glass has, and the composition may really crystallise or unmix. VASP then calculated the cells in r²SCAN+rVV10 at one k-point, without spin. A cell counts as relaxed if no force is over 0.15 eV/Å. A learned potential proposes how the ions follow a strain or a field, and directions in which it slides are pinned. That can leave one cell's modulus a fifth too high. The moduli are Voigt's averages, an upper bound. Neighbours are counted within 0.4 Å of the sum of their covalent radii but not across four-membered rings, and their means are over the atoms. The mean bond length averages each kind of bond's median. The formation energy is from the elements' crystals and molecules, whose runs had their own cutoff and k-meshes, with no correction. The electrons' responses are plain r²SCAN's. The spectrum is of independent electrons on a finer mesh, with the empty bands raised by HSE06's shift. Tauc's line is fitted where α is 100,000 to 400,000 per cm. The index is at 1550 nm, from that spectrum alone. The index leaves out the defects' absorption, below the Tauc gap or under 0.25 eV in r²SCAN. A nearly gapless cell's index can be a fifth from the others'.", "check_against_measurements": {"summary": "Against measurements on chalcogenide films and glasses, this method's mean error, and its root-mean-square error in a change, were: density 3% low and 4% (32 cases, and 1 with no value); Young's modulus 14% low and 20% (32 cases); index 7% high and 11% (18 cases); dielectric constant κ 4% high and 24% (8 cases, and 2 with no value); Tauc gap 22% low and 29% (27 cases). Over amorphous materials of all sorts, they were 1% high and 2% for 50 bond lengths, and 1% high and 13% for 53 coordination numbers. Between like materials the Tauc gap did no better than predicting no change. There were too few cases to judge dielectric constant κ. No formation energy or thermal conductivity was compared.", "properties": {"density": {"bar": "met", "least_change_taken_as_resolved": "10%"}, "Young's modulus": {"bar": "missed, with an error in a change of 20%, against a bar of 13% and 44% for predicting no change", "least_change_taken_as_resolved": "22%"}, "refractive index": {"bar": "missed, with an error in a change of 11%, against a bar of 3.5% and 22% for predicting no change", "least_change_taken_as_resolved": "13%"}, "mean bond length": {"bar": "missed, with an error in a change of 2.7% among films, against a bar of 2% and 22% for predicting no change", "least_change_taken_as_resolved": "4%"}, "mean coordination number": {"bar": "missed, with an error in a change of 13% (15% among films), against a bar of 10% and 69% for predicting no change", "least_change_taken_as_resolved": "17%"}}, "failed": {"Tauc gap, between like materials": "an error in a change of 29%, against a bar of 9% and 24% for predicting no change"}}, "atoms_in_the_cell": {"As": 28, "Ge": 27, "Se": 19, "Te": 22}, "density_g_per_cm3": 4.896, "youngs_modulus_gpa": 20.578, "mean_coordination": 2.833, "mean_bond_length_angstrom": 2.518, "formation_energy_ev_per_atom": 0.006, "static_dielectric_constant": 16.622, "refractive_index": 3.613, "tauc_gap_ev": 0.798, "bulk_modulus_gpa": 16.729, "shear_modulus_gpa": 7.945, "electronic_dielectric_constant": 11.088, "hse06_gap_between_levels_at_gamma_ev": 0.972, "failures": [], "structure_from_the_learned_potential": {"cubic_cell_side_angstrom": 14.093, "positions_angstrom": {"As": [[8.798, 0.005, 9.387], [7.523, 9.186, 13.93], [12.298, 2.136, 0.019], [6.837, 1.502, 9.785], [12.964, 12.463, 1.647], [9.318, 10.387, 8.152], [0.39, 11.482, 13.967], [7.932, 3.319, 8.501], [8.942, 10.353, 12.177], [9.324, 3.471, 3.063], [0.515, 13.703, 12.822], [2.584, 12.091, 2.672], [6.018, 5.102, 1.888], [12.808, 10.532, 12.367], [10.339, 8.789, 6.533], [2.023, 12.683, 8.143], [8.925, 9.024, 4.491], [10.779, 10.708, 13.808], [7.061, 10.04, 5.709], [12.087, 10.171, 5.327], [9.799, 1.752, 7.842], [0.401, 12.744, 3.64], [10.415, 10.804, 3.581], [8.854, 4.709, 10.28], [0.819, 1.068, 3.118], [8.05, 11.98, 6.799], [11.777, 2.078, 9.33], [12.784, 1.888, 4.102]], "Ge": [[12.745, 5.388, 12.229], [11.687, 3.082, 2.234], [2.438, 9.813, 3.557], [7.219, 0.31, 2.977], [12.309, 5.711, 4.575], [3.314, 7.089, 9.26], [5.697, 11.022, 3.925], [5.962, 2.9, 0.771], [3.068, 12.01, 10.215], [13.898, 3.876, 4.975], [9.71, 6.011, 13.45], [6.124, 6.274, 7.835], [13.899, 0.518, 0.946], [0.886, 5.529, 1.641], [10.332, 1.032, 10.983], [12.729, 7.992, 12.925], [9.803, 12.574, 5.207], [0.78, 8.118, 6.483], [11.333, 4.339, 10.177], [13.174, 8.059, 4.674], [13.005, 7.368, 9.495], [5.485, 5.716, 13.634], [3.224, 0.756, 8.293], [4.274, 8.608, 11.532], [5.814, 12.067, 12.353], [3.873, 7.021, 5.564], [2.769, 13.896, 11.819]], "Se": [[4.56, 13.778, 13.374], [5.716, 5.353, 5.712], [1.734, 4.567, 3.765], [4.851, 5.144, 9.474], [13.816, 9.245, 8.299], [0.311, 3.099, 7.154], [4.831, 8.311, 7.62], [1.969, 6.17, 7.194], [2.181, 9.961, 5.925], [5.466, 3.547, 12.64], [6.871, 12.167, 2.187], [12.419, 5.415, 2.142], [4.662, 9.056, 3.005], [11.18, 7.946, 10.942], [3.949, 12.502, 4.645], [9.199, 0.609, 4.273], [0.516, 6.363, 10.897], [7.818, 1.397, 0.908], [5.256, 10.05, 13.599]], "Te": [[7.401, 7.079, 12.295], [0.444, 8.486, 2.459], [11.392, 13.422, 12.63], [10.775, 8.229, 0.76], [0.05, 13.407, 9.631], [0.317, 3.604, 13.517], [11.38, 11.856, 8.904], [9.13, 2.864, 12.366], [3.224, 6.884, 13.368], [5.433, 1.846, 4.156], [12.073, 5.565, 7.926], [8.539, 5.754, 1.887], [9.972, 4.778, 5.263], [3.867, 1.91, 1.897], [2.578, 2.208, 6.273], [11.881, 13.355, 6.608], [5.599, 11.452, 9.864], [8.528, 6.903, 8.397], [2.851, 2.046, 10.503], [1.997, 9.989, 11.377], [8.221, 12.785, 12.838], [5.729, 0.643, 7.553]]}}, "structure_relaxed_by_dft": {"cubic_cell_side_angstrom": 14.157, "positions_angstrom": {"As": [[8.783, 14.038, 9.49], [7.408, 9.232, 14.096], [12.47, 2.232, 0.035], [6.866, 1.391, 10.018], [13.089, 12.737, 1.844], [9.365, 10.456, 8.191], [0.252, 11.676, 14.117], [7.935, 3.276, 8.74], [8.894, 10.382, 12.366], [9.429, 3.454, 3.068], [0.522, 13.862, 12.916], [2.69, 12.232, 2.672], [6.108, 5.125, 1.865], [12.456, 11.386, 12.536], [10.451, 8.858, 6.634], [2.001, 12.746, 8.07], [8.975, 8.972, 4.612], [10.629, 10.772, 14.105], [7.087, 10.073, 5.758], [12.168, 10.209, 5.384], [9.802, 1.708, 7.978], [0.563, 12.922, 3.77], [10.431, 10.727, 3.65], [8.94, 4.697, 10.473], [0.942, 1.199, 3.232], [8.071, 12.028, 6.816], [11.823, 2.015, 9.401], [12.901, 1.88, 4.159]], "Ge": [[12.951, 5.308, 12.124], [11.817, 3.087, 2.276], [2.492, 9.913, 3.506], [7.285, 0.294, 3.004], [12.327, 5.768, 4.584], [3.312, 7.189, 9.212], [5.778, 11.055, 3.924], [6.024, 2.92, 0.757], [2.869, 12.017, 10.208], [13.935, 3.951, 5.043], [9.722, 6.05, 13.241], [6.177, 6.236, 7.916], [14.116, 0.645, 0.99], [0.882, 5.642, 1.708], [10.377, 0.926, 11.037], [13.057, 7.737, 12.977], [9.858, 12.564, 5.232], [0.869, 8.108, 6.418], [11.384, 4.293, 10.24], [13.27, 8.113, 4.671], [13.216, 7.357, 9.477], [5.465, 5.754, 13.676], [3.264, 0.746, 8.283], [4.021, 8.652, 11.497], [5.685, 12.031, 12.307], [4.004, 6.996, 5.527], [2.699, 13.947, 11.779]], "Se": [[4.479, 13.783, 13.35], [5.756, 5.247, 5.82], [1.724, 4.633, 3.804], [4.833, 5.274, 9.632], [14.016, 9.218, 8.274], [0.31, 3.155, 7.225], [4.925, 8.307, 7.602], [2.04, 6.164, 7.154], [2.259, 9.971, 5.884], [5.525, 3.576, 12.683], [6.928, 12.22, 2.17], [12.463, 5.446, 2.151], [4.718, 9.089, 3.002], [11.582, 8.184, 11.009], [4.055, 12.561, 4.663], [9.329, 0.54, 4.24], [0.656, 6.188, 10.781], [7.854, 1.39, 0.919], [5.178, 10.089, 13.672]], "Te": [[7.324, 7.203, 12.378], [0.426, 8.655, 2.443], [11.205, 13.637, 13.155], [10.917, 8.169, 0.55], [14.155, 13.665, 9.384], [0.403, 3.661, 13.511], [11.522, 11.848, 8.9], [9.159, 2.733, 12.442], [3.147, 6.85, 13.387], [5.489, 1.848, 4.199], [12.114, 5.554, 8.003], [8.663, 5.689, 1.711], [9.958, 4.843, 5.226], [3.934, 1.96, 1.918], [2.455, 2.06, 6.184], [11.958, 13.389, 6.609], [5.408, 11.433, 9.844], [8.608, 6.764, 8.423], [2.838, 2.054, 10.481], [1.751, 10.066, 11.522], [8.053, 12.811, 12.75], [5.824, 0.756, 7.658]]}}, "run_times": ["melt and quench on a learned NEP in LAMMPS, and an anneal on PET-MAD-S 1.6, 6 runs (96 to 104 atoms): 746 to 1,380 s each on 4 vCPUs (AMD EPYC, Intel Xeon).", "r²SCAN+rVV10 relaxation in VASP, 6 runs (96 to 104 atoms): 460 to 1,105 s each on 16 vCPUs (AMD EPYC, Intel Xeon).", "r²SCAN response to a field in VASP, 4 runs (96 to 104 atoms): 1,683 to 3,593 s each on 16 vCPUs (AMD EPYC).", "r²SCAN+rVV10 force constants in VASP, 4 runs (96 to 104 atoms): 600 to 730 s each on 16 vCPUs (AMD EPYC).", "r²SCAN+rVV10 elastic constants in VASP, 6 runs (96 to 104 atoms): 670 to 1,202 s each on 16 vCPUs (AMD EPYC, Intel Xeon).", "HSE06 levels in VASP, 4 runs (96 to 104 atoms): 177 to 238 s each on 16 vCPUs (AMD EPYC, Intel Xeon).", "r²SCAN optical spectrum in VASP, 4 runs (96 to 104 atoms): 399 to 735 s each on 16 vCPUs (AMD EPYC, Intel Xeon)."]}